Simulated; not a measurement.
{"title": "On fluorinated rutile SnO₂(110), with 9.3 F per nm², one Sn atom takes 2 CH₃CN", "sort": "ligand addition", "process": "A model of a step in thermal atomic layer etching. Materials and reagents are varied systematically, so this pair needn't be a known or workable etch.", "surface": "fluorinated rutile SnO₂(110), with 9.3 F per nm². The reacting atom is one of the top Sn atoms, chosen for its bonds to F. It starts with 5 O and 1 F as neighbours, of which 1 F is terminal.", "notation": "Each energy is that of its equation's right side less the left, so it's negative where energy is released. What isn't in square brackets is a gas.", "series": [{"series": "On fluorides and fluorinated surfaces, a metal atom takes 2 CH₃CN", "what_changes": "the surface", "here": "fluorinated rutile SnO₂(110), with 9.3 F per nm²"}, {"series": "On fluorinated rutile SnO₂(110), with 9.3 F per nm², one Sn atom takes 2 of a neutral base", "what_changes": "the ligand", "here": "CH₃CN"}, {"series": "On fluorinated rutile SnO₂(110), with 9.3 F per nm², one Sn atom takes one CH₃CN after another", "what_changes": "their number", "here": 2}], "method": {"slab": "The slab was cut from the bulk crystal, with 4 trilayers, of which the lowest 2 are held. Some of the top layer's O were each exchanged for two F, at places that were sought with the learned potential PET-MAD and ranked in r²SCAN+rVV10. Its back has the same ending, which is held too. For this record DFT relaxed all but the 78 held atoms of the slab's 156 (Sn₄₈O₈₄F₂₄), in a periodic cell of 11.71 by 11.71 Å at 70° (1.29 nm²) that is 35 Å high.", "dft": "Plane-wave PAW DFT in our DFT code, with a cutoff of 570 eV (around which the plane waves fade out), the Γ point alone, Gaussian smearing of 0.02 eV and a dipole correction. Each gas is one molecule in a box, at the same cutoff. Structures were converged on r²SCAN+rVV10's own forces, to 0.03 eV/Å unless a doubt says otherwise, by our optimiser, in which a learned potential only chooses the next point. Each energy is then a single point with a search for lower electronic states, magnetic ones included. The values in HSE06-D3(BJ), rev-vdW-DF2, RPBE and ωB97M-V are such single points on r²SCAN+rVV10's structures, and not those methods' own minima or saddles. RPBE has no dispersion term, so can put a state that dispersion binds, as it does a large adsorbed molecule, far too high.", "search": "Each changed surface was searched with the potential PET-MAD-S 1.6, learned from r²SCAN without spin, with D3(BJ) added, in 768 relaxations from random starts, short hot dynamics, ligands placed anew and hops of anions. Only forms in which every ligand is whole and bonded to the reacting atom, and no other metal atom has moved by over 1.6 Å, were counted. Those counts include a deeper search, from new starts and with more moves of anions, for the surface without its Sn atom and 4 F. The vacancy was also searched without the limit on moves, which gained 0.1 eV at most. Molecules' shapes and spins were searched with the learned potential OrbMol-v2. DFT relaxed the lowest one or few of each, and its own lowest is given. A lower form may exist."}, "known_errors": ["This sort of step hasn't been checked against measurements on surfaces.", "A search with twice the effort and another seed led DFT to a form of one of the changed surfaces over 0.1 eV lower in 11 of 46 repeated cases (by up to 1.33 eV). Those repeats were made without any deeper search. On halides, slabs with 1.5 to 2.1 times the atoms changed 12 cases' energies by 0.076 eV on average (2.1% of their mean size), and by at most 0.22. VASP, on the same structures and where it found the same total moments, changed 26 cases' energies by 0.035 eV on average (1.3% of their mean size), and by at most 0.18. A finer k-mesh changed 24 cases' energies by 0.007 eV on average (0.2% of their mean size), and by at most 0.08.", "With two or more ligands on the atom, one search alone can miss a far lower form. ", "Molecules and crystals passed our check of the changes between like cases, against measured or tabulated enthalpies, which include the vibrations that these energies lack. r²SCAN+rVV10's mean errors, with their shares of the enthalpies' mean size, were 0.17 eV (5%) for 19 sublimations of halides, 0.10 eV (9%) for 13 gaseous dimers and adducts, 0.31 eV (33%) for 9 gas reactions that each exchange two to four F for Cl (half of it from InF₃ alone) and 0.33 eV (35%) for 4 reactions that form gaseous acetylacetonates. In the first two groups its values mostly lie above the enthalpies. On r²SCAN+rVV10's structures the four shares were 4, 8, 50 and 52% in HSE06-D3(BJ); 11, 10, 39 and 46% in rev-vdW-DF2; 43, 42, 41 and 53% in RPBE; 4, 5, 35 and 24% in ωB97M-V.", "Energies are electronic ones, extrapolated to no smearing, with no zero-point, thermal or entropy terms and no spin–orbit coupling. They hold for this slab and coverage, and the slab's size wasn't varied for this case.", "These are differences between minima. No barrier was calculated, nor any decomposition of the ligands, and each gas is the one written molecule, though some would condense or form larger ones."], "doubts": ["Binding on this face changes with the number of layers. On the bare slab, split water is bound about 0.1 eV (6%) more weakly than with five or six."], "values": [{"quantity": "energy for the atom to leave as its plain halide", "definition": "[the starting surface] → [the surface without its Sn atom and 4 F] + SnF₄", "eV": {"r²SCAN+rVV10": 5.96, "HSE06-D3(BJ)": 5.73, "rev-vdW-DF2": 4.69, "RPBE": 2.67, "ωB97M-V": 5.98}, "agreement": "The 4 methods with dispersion agree on the sign, and span 1.29 eV, or 22% of r²SCAN+rVV10's value. RPBE, without dispersion, has the same sign as r²SCAN+rVV10."}, {"quantity": "energy of the whole removal from this site", "definition": "[the starting surface] + 2 CH₃CN → [the surface without its Sn atom and 4 F] + SnF₄(CH₃CN)₂", "eV": {"r²SCAN+rVV10": 4.5, "HSE06-D3(BJ)": 4.48, "rev-vdW-DF2": 3.52, "RPBE": 2.02, "ωB97M-V": 4.67}, "agreement": "The 4 methods with dispersion agree on the sign, and span 1.15 eV, or 26% of r²SCAN+rVV10's value. RPBE, without dispersion, has the same sign as r²SCAN+rVV10."}], "notes": ["In 144 relaxations, from the site as it was prepared, the potential found no minimum for the Sn atom with 1 CH₃CN on it, or for a state on the way to it. Most often a ligand was no longer bonded to the reacting atom. So the values that need it aren't given.", "In 144 relaxations, from the site as it was prepared, the potential found no minimum for the Sn atom with 2 CH₃CN on it, or for a state on the way to it. Most often a ligand was no longer bonded to the reacting atom. So the values that need it aren't given."], "states": {"about": "All of these are r²SCAN+rVV10's, unless a key names another method. An atom's number is its place in the cell, and a bonded neighbour is any atom within about 1.3 times the sum of the covalent radii. A slab's gap and edges are those of the whole thin slab at its k-points, surface states and underside included, so they aren't the material's own. Where a molecule has no bound empty level, its LUMO is a state of its box. The dipole is the whole cell's, and is positive where its positive end is on top. Numbers differ from state to state. Positions are those of the reacting atom, its ligands and their bonded neighbours, or of the atoms around a vacancy, with the vacuum along +z.", "each": [{"state": "the starting surface", "formula": "Sn₄₈O₈₄F₂₄", "bonded_neighbours_Å": {"Sn139": "F151 1.90, O109 2.09, O123 2.09, O131 2.09, O127 2.09, O121 2.09"}, "bonds_that_tie_it_to_the_surface_Å": {"Sn139": [2.09, 2.09, 2.09, 2.09, 2.09]}, "bader_charges_e": {"Sn139": 2.65}, "gap_eV": {"r²SCAN+rVV10": 2.17, "HSE06-D3(BJ)": 3.29}, "band_edges_from_the_vacuum_eV": {"r²SCAN+rVV10": {"highest_filled": -9.93, "lowest_empty": -7.76}, "HSE06-D3(BJ)": {"highest_filled": -10.93, "lowest_empty": -7.64}}, "dipole_e_Å": -0.01, "positions_Å": "O109 7.16 0.92 16.07; O121 9.24 0.74 18.04; O123 6.62 -1.09 18.04; O127 5.08 1.10 18.04; O131 7.70 2.94 18.04; Sn139 7.16 0.92 18.15; F151 7.16 0.92 20.05"}, {"state": "CH₃CN", "formula": "C₂H₃N", "bader_charges_e": {"N1": -1.26}}, {"state": "the surface without its Sn atom and 4 F", "formula": "Sn₄₇O₈₄F₂₀", "other_starts_relaxed_by_dft_lie_higher_by_eV": [0.21, 0.46], "bonded_neighbours_Å": {"O109": "Sn85 1.97, Sn90 1.98", "O121": "Sn135 1.94, Sn143 1.95", "O131": "Sn136 1.94, Sn143 1.95", "O123": "Sn139 1.95, Sn133 1.95", "O127": "Sn139 1.95, Sn134 1.95", "Sn139": "O123 1.95, O127 1.95, O110 2.01, O126 2.16, O129 2.16", "Sn143": "O131 1.95, O121 1.95, O111 2.01, O122 2.11, O132 2.11", "Sn133": "O123 1.95, O128 2.04, O117 2.05, O115 2.06, F144 2.09, F149 2.15"}, "gap_eV": {"r²SCAN+rVV10": 1.68, "HSE06-D3(BJ)": 2.74}, "dipole_e_Å": 1.01, "positions_Å": "O109 7.17 0.92 16.01; O121 9.44 0.78 18.42; O123 6.51 -1.29 18.44; O127 4.86 1.07 18.44; O131 7.81 3.11 18.42; Sn133 7.75 -2.73 18.02; Sn139 4.66 -0.83 18.03; Sn143 9.67 2.67 18.02"}, {"state": "SnF₄(CH₃CN)₂", "formula": "SnC₄H₆N₂F₄", "bonded_neighbours_Å": {"Sn1": "F4 1.92, F5 1.92, F3 1.92, F2 1.92, N6 2.31, N12 2.31"}, "bader_charges_e": {"Sn1": 2.77, "F2": -0.73, "F3": -0.73, "F4": -0.74, "F5": -0.74, "N6": -1.33, "N12": -1.33}, "homo_lumo_gap_eV": {"r²SCAN+rVV10": 6.25, "HSE06-D3(BJ)": 7.81}, "positions_Å": "Sn1 8.28 8.26 8.04; F2 9.15 8.42 6.33; F3 7.94 8.71 9.87; F4 6.47 8.36 7.41; F5 8.56 6.38 8.28; N6 10.47 8.48 8.76; C7 11.52 8.21 9.13; C8 12.84 7.88 9.59; H9 13.14 6.92 9.16; H10 13.55 8.65 9.29; H11 12.84 7.80 10.68; N12 8.26 10.57 7.84; C13 7.91 11.63 7.62; C14 7.46 12.97 7.34; H15 6.78 13.30 8.12; H16 6.95 12.99 6.38; H17 8.32 13.65 7.31"}, {"state": "SnF₄", "formula": "SnF₄", "bonded_neighbours_Å": {"Sn1": "F5 1.88, F4 1.88, F2 1.88, F3 1.88"}, "bader_charges_e": {"Sn1": 2.72, "F5": -0.68}}]}, "run_times": ["r²SCAN+rVV10 relaxation in our DFT code, with the learned potential PET-MAD choosing the steps, 6 runs (151 to 156 atoms): 72 to 251 s each on 16 vCPUs (AMD EPYC, Intel Xeon).", "r²SCAN+rVV10 single point in our DFT code, with a search for lower electronic states, 6 runs (151 to 156 atoms): 98 to 173 s each on 16 vCPUs (AMD EPYC).", "search for low forms with the learned potential PET-MAD and D3(BJ), 5 runs (151 to 156 atoms): 1,356 to 5,797 s each on 16 vCPUs (AMD EPYC, Intel Xeon).", "search for low forms with the learned potential PET-MAD and D3(BJ) (156 atoms): 2,001 s on 32 vCPUs (Intel Xeon).", "rev-vdW-DF2 single point in our DFT code, with a search for lower electronic states, 3 runs (151 to 156 atoms): 67 to 197 s each on 16 vCPUs (AMD EPYC, Intel Xeon).", "RPBE single point in our DFT code, with a search for lower electronic states, 3 runs (151 to 156 atoms): 55 to 121 s each on 16 vCPUs (AMD EPYC, Intel Xeon).", "HSE06-D3(BJ) single point in our DFT code, with a search for lower electronic states (156 atoms): 15 s on one H200.", "ωB97M-V single point in our DFT code, with a search for lower electronic states (156 atoms): 35 s on one H200.", "search for a molecule's low forms with the learned potential OrbMol-v2, 3 runs (5 to 17 atoms): 13 to 42 s each on 8 vCPUs (AMD EPYC, Intel Xeon).", "r²SCAN+rVV10 relaxation of a molecule in our DFT code, with the learned potential OrbMol-v2 choosing the steps, 3 runs (5 to 17 atoms): 15 to 80 s each on 16 vCPUs (AMD EPYC, Intel Xeon).", "r²SCAN+rVV10 single point of a molecule in our DFT code, with a search for lower electronic states, 2 runs (5 to 6 atoms): 35 to 62 s each on 8 vCPUs (AMD EPYC, Intel Xeon).", "rev-vdW-DF2 single point of a molecule in our DFT code, with a search for lower electronic states, 2 runs (5 to 6 atoms): 20 to 24 s each on 8 vCPUs (AMD EPYC).", "RPBE single point of a molecule in our DFT code, with a search for lower electronic states, 2 runs (5 to 6 atoms): 10 to 12 s each on 8 vCPUs (AMD EPYC).", "HSE06-D3(BJ) single point of a molecule in our DFT code, with a search for lower electronic states (6 atoms): 26 s on 8 vCPUs (AMD EPYC).", "a run of our DFT code that needed more memory (6 atoms): 226 s on 8 vCPUs (Intel Xeon).", "ωB97M-V single point of a molecule in our DFT code, with a search for lower electronic states, 2 runs (6 to 17 atoms): 77 to 447 s each on 16 vCPUs (AMD EPYC, Intel Xeon 6975P-C).", "HSE06-D3(BJ) single point in our DFT code, with a search for lower electronic states, 2 runs (151 atoms): 732 to 964 s each on 16 vCPUs (AMD EPYC, Intel Xeon).", "ωB97M-V single point in our DFT code, with a search for lower electronic states, 2 runs (151 atoms): 1,204 to 1,850 s each on 16 vCPUs (AMD EPYC, Intel Xeon).", "r²SCAN+rVV10 single point of a molecule in our DFT code, with a search for lower electronic states (17 atoms): 78 s on 16 vCPUs (Intel Xeon 6975P-C).", "rev-vdW-DF2 single point of a molecule in our DFT code, with a search for lower electronic states (17 atoms): 63 s on 16 vCPUs (Intel Xeon).", "RPBE single point of a molecule in our DFT code, with a search for lower electronic states (17 atoms): 21 s on 16 vCPUs (AMD EPYC).", "HSE06-D3(BJ) single point of a molecule in our DFT code, with a search for lower electronic states (17 atoms): 59 s on 16 vCPUs (AMD EPYC).", "HSE06-D3(BJ) single point of a molecule in our DFT code, with a search for lower electronic states (5 atoms): 10 s on one H200.", "ωB97M-V single point of a molecule in our DFT code, with a search for lower electronic states (5 atoms): 13 s on one H200."]}